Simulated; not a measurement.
{"formula": "Cs3CePu2Se6", "space_group": "C2/m", "property": "relaxed structure and formation energy", "method": {"name": "r²SCAN+rVV10", "program": "dft", "known_error": "On compounds of Pa to Cm in our tests, with or without rVV10, it missed over 50 measured formation enthalpies by 0.07 to 0.08 eV per atom and 147 volumes by 2.2% on average."}, "notes": ["A learned potential took the relaxation's first steps, and DFT finished it. No distortion of lower symmetry was looked for, except any that an order of spins or orbitals brings, so the crystal may be unstable against one.", "The hull is built from a list of measured and predicted phases of these elements, in the same method. Most of those were relaxed by a learned potential and then loosely by DFT, which in a few left the potential's cell as it was.", "In our tests the cohesive energies of Th to Cm missed by up to 1 eV per atom.", "The density takes Pu's mass number as 244.", "A label such as Cs1 counts that element's sites, in the structure's order.", "The formation energy is relative to bcc Cs, fcc Ce, distorted δ-Pu (not its usual form, antiferromagnetic in r²SCAN+rVV10, unlike the real metal) and trigonal Se.", "Our list of phases has no other structure of this formula, so none was compared.", "r²SCAN leaves the 4f electron of trivalent Ce at the Fermi level, which can make an insulator a metal. A partly filled 4f shell has several states in r²SCAN, and a calculation can end in one that is up to 0.1 eV per atom above the lowest.", "A partly filled 5f shell has several states in r²SCAN, and a calculation can end in one that is up to 0.1 eV per atom above the lowest, with another gap and another ranking of the magnetic orders.", "The moments on plutonium are the spins alone, without the orbital moment, which opposes the spin and is usually as large or larger. The real moments on plutonium, and their order, may be quite different, or they may vanish. With five 5f electrons plutonium's real moment is about 1 μB at most, and with six it is zero, so a larger spin here doesn't mean a larger real moment.", "Plutonium has no stable isotope, so this crystal is radioactive.", "r²SCAN+rVV10 can choose the wrong magnetic order, or give one to a crystal that really has none.", "The moment on Ce is the spin alone, without the orbital moment, which opposes the spin and is usually larger."], "caution": "Some of these results are doubtful; see the notes after them.", "structure": {"cell": {"a": 7.516, "b": 13.152, "c": 8.664, "beta": 106.95}, "sites": [["Cs", "2a", 0, 0, 0], ["Cs", "4g", 0, 0.3344, 0], ["Ce", "2d", 0, 0.5, 0.5], ["Pu", "4h", 0, 0.167, 0.5], ["Se", "4i", 0.2247, 0, 0.6885], ["Se", "8j", 0.2317, 0.3315, 0.6895]], "relaxed_in": "r²SCAN+rVV10", "before_relaxation": {"source": "a calculated one from the Alexandria database", "space_group": "C2/m", "cell": {"a": 7.576, "b": 13.118, "c": 8.727, "beta": 106.85}, "sites": [["Cs", "2a", 0, 0, 0], ["Cs", "4g", 0, 0.3333, 0], ["Ce", "2d", 0, 0.5, 0.5], ["Pu", "4h", 0, 0.1667, 0.5], ["Se", "4i", 0.2269, 0, 0.6852], ["Se", "8j", 0.2292, 0.3326, 0.6854]]}}, "values": {"formation_energy_eV_per_atom": -1.894, "energy_above_hull_meV_per_atom": 2, "cohesive_energy_eV_per_atom": 4.42, "band_gap_eV": 0.33, "gap_is_direct": true, "least_direct_gap_eV": 0.33, "density_g_per_cm3": 6.08, "volume_Å3_per_atom": 34.13, "magnetic_order": "ferromagnetic", "kind_of_order_is_decided_in_this_method": false, "net_moment_μB_per_formula_unit": 11.0, "dimensions_of_bonding": 3, "is_polar": false, "nearest_neighbours_Å": {"Pu–Se": 2.95, "Ce–Se": 2.99, "Cs–Se": 3.58}, "neighbours": {"Cs1": "6 Se (2 at 3.58 and 4 at 3.61 Å)", "Cs2": "6 Se (2 at 3.59 and 4 at 3.61 Å)", "Ce": "6 Se (2 at 2.99 and 4 at 3.00 Å) [CeSe₆ octahedron, angles 85 to 95°]", "Pu": "6 Se (2 at 2.95 and 4 at 2.96 Å) [PuSe₆ octahedron, angles 84 to 95°]", "Se1": "2 Pu at 2.96 Å, 1 Ce at 2.99 Å and 3 Cs (1 at 3.58 and 2 at 3.61 Å)", "Se2": "2 Pu at 2.95 and 2.96 Å, 1 Ce at 3.00 Å and 3 Cs (1 at 3.59 and 2 at 3.61 Å)"}, "lowest_mixture_of_other_formulas": [{"formula": "CsPuSe2", "space_group": "P6_3/mmc", "share_of_atoms": 0.667, "formation_energy_eV_per_atom": -1.832, "structure_is_from": "Alexandria"}, {"formula": "CsCeSe2", "space_group": "R-3m", "share_of_atoms": 0.333, "formation_energy_eV_per_atom": -2.023, "structure_is_by_analogy": true}], "energy_above_that_mixture_meV_per_atom": 2}, "notes_on_the_results": {"notes": ["Through its 6 Se, Ce shares edges with 6 Pu. Through its 6 Se, Pu shares edges with 3 Ce and 3 Pu. That count leaves out Cs.", "The magnetic order is undecided, since the lowest states are too close to rank with confidence.", "The band gap is direct, at the zone-boundary point k = (0, 0, 0.5). Both edges of the gap belong to the majority spin. The valence bands are as high at Γ, to within 0.01 eV. r²SCAN puts the filled 5f levels of plutonium too high and the empty ones too low, so the real gap may be much wider than r²SCAN's. Here k is in the reciprocal axes of the conventional cell.", "Its bands and formation energy have no values with spin–orbit coupling, since the further runs for that didn't find the crystal's gap again, even without the coupling. In r²SCAN+rVV10 their gaps are 0.41 eV with it and 0.20 eV without it, on their own k-mesh."]}, "run_times": {"relaxation_and_ground_state": ["The learned potential PET-OMat, first guess at the structure, which DFT may not use (12 atoms): 9 s on 4 vCPUs (Intel Xeon).", "r²SCAN+rVV10 single point, 4 runs (12 atoms, spin-polarised): from 4.5 min (30 k-points, light settings) to 11 min (3×3×3 k-mesh) on 4 vCPUs (Intel Xeon), summing to 30 min.", "r²SCAN+rVV10 single point, 24 runs (spin-polarised): from 72 s (12 atoms, 48 k-points, light settings) to 39 min (24 atoms, 50 k-points) on 16 vCPUs (Intel Xeon), summing to 3.2 h.", "r²SCAN+rVV10 single point (24 atoms, 60 k-points, spin-polarised): 24 min on 32 vCPUs (Intel Xeon).", "r²SCAN+rVV10 relaxation, 4 runs (spin-polarised): from 3.2 min (24 atoms, 60 k-points, 2 steps) to 9.6 min (24 atoms, 30 k-points, 5 steps) on 16 vCPUs, summing to 25 min.", "r²SCAN+rVV10 relaxation (24 atoms, 24 k-points, spin-polarised, 4 steps): 22 min on 32 vCPUs (Intel Xeon).", "r²SCAN+rVV10 single point, with its SCF unconverged, 2 runs (spin-polarised): 6.9 min (12 atoms, 100 k-points) and 18 min (24 atoms, 60 k-points) on 16 vCPUs (Intel Xeon).", "r²SCAN+rVV10 relaxation, with its SCF unconverged (24 atoms, 24 k-points, spin-polarised): 3.9 min on 16 vCPUs (Intel Xeon).", "r²SCAN+rVV10 single point with band energies, 3 runs (12 atoms, spin-polarised): from 1.7 min (30 k-points, bands at 15 k-points) to 10 min (120 k-points, bands at 10 k-points) on 16 vCPUs, summing to 19 min.", "r²SCAN+rVV10+SOC single point with band energies, 2 runs (12 atoms, 30 k-points): 7.5 min (bands at 15 k-points) and 19 min (with a search for the band edges over many further k-points) on 16 vCPUs (Intel Xeon).", "Together these used 104 vCPU-hours."]}}